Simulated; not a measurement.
{"formula": "CaY2InN", "space_group": "P4/mmm", "property": "electric field gradients and quadrupole couplings", "method": {"name": "r²SCAN", "program": "dft", "known_error": "In our tests on 74 crystals, 83 quadrupole couplings of various elements lay typically 10% from the measured ones, and within 25% four times in five, though small ones can be far off."}, "notes": ["The gradients are for atoms at rest. Vzz is the tensor's principal value of largest size. A coupling is the size of eQVzz/h, for the isotope's tabulated quadrupole moment Q (Stone, IAEA, INDC(NDS)-0833, 2021).", "Spin–orbit coupling is left out, which can move the gradients at and beside In. In our tests it moved some heavy elements' by next to nothing, and Bi's in Bi₂Se₃ by over half."], "caution": "Some of these results are doubtful; see the notes after them.", "structure": {"cell": {"a": 4.829, "c": 4.842}, "sites": [["Ca", "1a", 0, 0, 0], ["Y", "2e", 0, 0.5, 0.5], ["In", "1c", 0.5, 0.5, 0], ["N", "1b", 0, 0, 0.5]], "relaxed_in": "r²SCAN", "starting_structure": "a calculated one from the Alexandria database"}, "values": {"sites": {"Ca": {"Vzz_1e21_V_per_m2": -5.77, "asymmetry": 0.0, "isotope": "43Ca", "quadrupole_coupling_size_MHz": 5.69, "highest_NQR_line_MHz": 1.22}, "Y": {"Vzz_1e21_V_per_m2": -15.7, "asymmetry": 0.11}, "In": {"Vzz_1e21_V_per_m2": 2.67, "asymmetry": 0.0, "Vzz_axis": "along c", "isotope": "115In", "quadrupole_coupling_size_MHz": 49.9, "highest_NQR_line_MHz": 8.31}, "N": {"Vzz_1e21_V_per_m2": 0.31, "asymmetry": 0.0, "isotope": "14N", "quadrupole_coupling_size_MHz": 0.153, "highest_NQR_line_MHz": 0.114}}}, "ground_state": {"method": "r²SCAN", "program": "dft", "energy_above_hull_meV_per_atom": 13, "magnetic_order": "none"}, "notes_on_the_results": {"notes": ["By Löwdin's projections, In's p orbital along the axis of Vzz holds 0.93 electrons, and the two across it 0.98 each on average. These counts move charge from anions to cations, so they compare only between sites with like neighbours, and to about 0.03 electron. In our tests an imbalance of under 0.2 electron followed the gradient poorly.", "At Ca, Y and N, a coarser mesh of k-points may change the gradient by up to a quarter, or by 0.04 × 10²¹ V/m² where it is small.", "The remaining notes are on the crystal's structure and ground state.", "The ground state's bands, in r²SCAN, touch or overlap only slightly, and that functional can close a real gap."]}, "run_times": {"this_property": ["r²SCAN single point with electric field gradients, 2 runs (5 atoms): 13 s (1,694 k-points) and 21 s (3,528 k-points) on 4 vCPUs (AMD EPYC).", "r²SCAN single point (5 atoms, 700 k-points): 13 s on 4 vCPUs (AMD EPYC).", "Together these used 3.1 vCPU-minutes."]}}